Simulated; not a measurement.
{"formula": "Y2FeCo3", "space_group": "P6_3/mmc", "property": "magnetic ground state among collinear orders", "method": {"name": "r²SCAN", "program": "dft", "known_error": "On metals of V to Ni other than oxides and halides in our tests, it told rightly whether a magnet has a net moment or is an antiferromagnet in 82 of 96, made strong magnets' net moments 14% too large on average, and gave moments to 13 of 22 that have no magnetic order. Its competing phases and elements may have used any of our builds. Put on one zero, their energies agreed within 0.13 meV per atom in nine of ten, but about one magnetic run in fifty ended in another state."}, "notes": ["The moments are spins alone, and a site's is that within a sphere whose radius is about 0.4 of its atom's shortest bond.", "Moments that are too large can reverse the polarisation's sign, as they do in iron.", "r²SCAN puts the magnetic metals Cr, Fe and Co too low in energy beside many of their compounds, so one that has been made can seem unstable, most of all where that element is among its competing phases.", "In our tests r²SCAN made most magnetic metals' net moments too large, a few by over half. A weak moment can be several times too large, and even a large one may not be real."], "caution": "Some of these results are doubtful; see the notes after them.", "values": {"magnetic_order": "ferromagnetic", "kind_of_order_is_decided_in_this_method": true, "net_moment_μB_per_formula_unit": 5.8, "magnetisation_T": 0.71, "site_moments_μB": {"Y": -0.34, "Fe": 2.82, "Co": 1.67}, "spin_polarisation_at_fermi_level_percent": -55, "list_of_orders": [{"order": "parallel spins", "energy_meV_per_magnetic_atom": 0}, {"order": "spins opposed in none of the Co–Fe pairs at 2.53 Å, 2/3 of the Co–Co pairs at 2.61 Å and none of the Fe–Fe pairs at 4.10 Å", "energy_meV_per_magnetic_atom": 52}, {"order": "spins opposed in half of the Co–Fe pairs at 2.53 Å, none of the Co–Co pairs at 2.61 Å and none of the Fe–Fe pairs at 4.10 Å", "energy_meV_per_magnetic_atom": 100}, {"order": "Co opposed to Fe (spins opposed in all of the Co–Fe pairs at 2.53 Å, none of the Co–Co pairs at 2.61 Å and none of the Fe–Fe pairs at 4.10 Å) (1.2 μB on Co)", "energy_meV_per_magnetic_atom": 194}]}, "structure": {"cell": {"a": 5.193, "c": 8.19}, "sites": [["Y", "4f", "1/3", "2/3", 0.0603], ["Fe", "2a", 0, 0, 0], ["Co", "6h", 0.8341, 0.6682, 0.25]], "relaxed_in": "r²SCAN", "starting_structure": "a calculated one from the Alexandria database"}, "ground_state": {"method": "r²SCAN", "program": "dft", "energy_above_hull_meV_per_atom": 83}, "notes_on_the_results": {"notes": ["By their coarse meshes of k-points, the list's energies can be several meV off.", "The polarisation is averaged over about 0.1 eV, and is negative since it favours the minority spin.", "Another structure of this formula, one built by analogy with a form of Tb₂FeCo₃, in space group R-3m, lies 21 meV per atom below the crystal.", "The opposed moments on Y are too small to count in the order's name, and over 0.5 μB they would make it ferrimagnetic.", "This is the lowest state found from 12 collinear starts. The list's distances and energies, per Fe or Co atom, are from rougher runs with fewer k-points, on the structure relaxed from parallel spins. With the two compared states relaxed and with the full k-points, the best other state lies 35 meV per Fe or Co atom higher. The list leaves out further states, from +142 up.", "The best other state, which lay at +52 meV per Fe or Co atom in the rougher runs, has relaxed into a structure that differs from the ground state's by a strain of up to 4.1% and shifts of up to 0.02 Å. A start with parallel spins that is relaxed from there reaches no clearly lower form."]}}